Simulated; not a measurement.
{"formula": "Co5Si", "space_group": "Cmmm", "property": "magnetic moments under pressure", "method": {"name": "r²SCAN, from cells of slightly less and more volume with the shape and atoms relaxed, at 0 K", "program": "dft", "known_error": "In our tests of r²SCAN on three strongly magnetic metals, the net moment's fall with pressure was within 12% of the measured one in two of them, but three times too small in YFe₂, and in 29 crystals whose d ln m/d ln V was 1 or more, another meta-GGA found no magnetic order in half, and typically differed by a factor of two in the rest."}, "notes": ["The remaining notes are on the crystal's structure and ground state.", "r²SCAN puts the magnetic metals Cr, Fe and Co too low in energy beside many of their compounds, so one that has been made can seem unstable, most of all where that element is among its competing phases.", "r²SCAN can give a metal moments that are too large, or that the real one lacks, and can choose the wrong order."], "caution": "The crystal's structure or ground state is in some doubt; see the notes after the results.", "values": {"log_moment_slope_with_log_volume": 0.61, "hydrostatic_bulk_modulus_GPa": 212}, "structure": {"cell": {"a": 2.793, "b": 11.865, "c": 3.928}, "sites": [["Co", "2a", 0, 0, 0], ["Co", "4i", 0, 0.3311, 0], ["Co", "4j", 0, 0.1619, 0.5], ["Si", "2c", 0.5, 0, 0.5]], "relaxed_in": "r²SCAN", "starting_structure": "a calculated one from the Alexandria database"}, "ground_state": {"method": "r²SCAN", "program": "dft", "energy_above_hull_meV_per_atom": 23, "magnetic_order": "ferromagnetic"}, "notes_on_the_results": {"notes": ["With 2% less and more volume (steps of 0.02 in ln V), and the shape and atoms relaxed, in the same magnetic order, the pressure changes by +4.41 and −4.06 GPa, which is a bulk modulus of 212 GPa. Each 1% of volume changes a by 0.36%, b by 0.33% and c by 0.31%.", "The integral of the spin density's size, which is 1.60 μB per atom, changes by −1.28% when squeezed and by +1.14% when stretched, so d ln m/d ln V is 0.61. The net moment changes by −0.103 and +0.086 μB per formula unit.", "The remaining notes are on the crystal's structure and ground state.", "The crystal's relaxation moved far from the starting structure.", "The crystal's relaxation began in space group Amm2 with 6 atoms in the primitive cell, and ended within 0.03 Å of the higher symmetry of space group Cmmm."]}, "run_times": {"this_property": ["r²SCAN relaxation in a fixed cell, 6 runs (6 atoms, 1,512 k-points, spin-polarised): from 11 s (1 step) to 34 s (3 steps) on 16 vCPUs, summing to 1.9 min."]}}